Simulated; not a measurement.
{"formula": "CoAu6Zn12", "space_group": "R-3m", "property": "Bader charges", "method": {"name": "r²SCAN, with Bader's analysis of the density", "program": "our DFT code", "known_error": "In our tests on over 100 crystals, our DFT code's and VASP's mean charges of an element differed by 0.01 e in the median, and by about 0.3 e at most, in perchlorates, where our DFT code's match a calculation with all the electrons."}, "notes": ["A Bader charge is not an oxidation state: in a salt it's usually smaller, and in an alloy it also counts how the atoms share the space.", "Our own script averages the atoms' charges, and gives any maximum of the density on a bond between two like atoms of a non-metal or metalloid to those atoms.", "Electrons between the atoms, as in an electride, count as an atom's unless the density has a maximum there.", "The values leave out spin–orbit coupling.", "The remaining notes are on the crystal's structure and ground state.", "r²SCAN puts the magnetic metals Cr, Fe and Co too low in energy beside many of their compounds, so one that has been made can seem unstable, most of all where that element is among its competing phases.", "r²SCAN can give a metal moments that are too large, or that the real one lacks, and can choose the wrong order."], "structure": {"cell": {"a": 10.012, "c": 10.365}, "sites": [["Co", "3a", 0, 0, 0], ["Au", "18h", 0.1576, 0.8424, 0.0572], ["Zn", "18h", 0.0902, 0.9098, 0.8162], ["Zn", "18h", 0.0983, 0.9017, 0.3913]], "relaxed_in": "r²SCAN", "starting_structure": "a calculated one from the Alexandria database"}, "values": {"mean_charges_e": {"Co": 0.07, "Au": -0.66, "Zn": 0.32}, "mean_basin_volumes_Å3": {"Co": 11.2, "Au": 21.3, "Zn": 13.4}}, "ground_state": {"method": "r²SCAN", "program": "our DFT code", "energy_above_hull_meV_per_atom": 81, "magnetic_order": "antiferromagnetic"}, "run_times": {"this_property": ["Our DFT code, r²SCAN single point with Bader charges (38 atoms, 175 k-points, spin-polarised): 4.5 min on 16 vCPUs (Intel Xeon)."]}}